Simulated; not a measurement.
{"formula": "CsAcVS4", "space_group": "P2_1/m", "property": "relaxed structure and formation energy", "method": {"name": "r²SCAN+rVV10", "program": "dft", "known_error": "On compounds with a large volume per atom in our tests, it missed measured formation enthalpies by 0.06 eV per atom and volumes by 1.7% on average."}, "notes": ["A learned potential took the relaxation's first steps, and DFT finished it. No distortion of lower symmetry was looked for, except any that an order of spins or orbitals brings, so the crystal may be unstable against one.", "The values with spin–orbit coupling rest on a further run, with no atom moved and the spins started along c. All the others leave it out.", "The hull is built from a list of measured and predicted phases of these elements, in the same method. Most of those were relaxed by a learned potential and then loosely by DFT, which in a few left the potential's cell as it was.", "In our tests the cohesive energies of 22 transition metals missed by 0.4 eV per atom on average, and a compound carries its elements' errors in proportion.", "A label such as S1 counts that element's sites, in the structure's order.", "The formation energy is relative to bcc Cs, fcc Ac, bcc V and orthorhombic S₈.", "Our list of phases has no other structure of this formula, so none was compared.", "Actinium has no stable isotope, so this crystal is radioactive.", "Its gap is called direct or indirect in the zone of the magnetic cell, which is twice as large as the crystal's primitive cell and folds its bands.", "Without a U, the gap in r²SCAN+rVV10 of a compound with moments on an open d shell can be several times too narrow.", "r²SCAN+rVV10 can choose the wrong magnetic order, or give one to a crystal that really has none."], "caution": "Some of these results are doubtful; see the notes after them.", "structure": {"cell": {"a": 6.866, "b": 6.784, "c": 9.431, "beta": 108.38}, "sites": [["Cs", "2e", 0.2285, 0.25, 0.4373], ["Ac", "2e", 0.2669, 0.25, 0.9521], ["V", "2e", 0.7126, 0.25, 0.8233], ["S", "2e", 0.8903, 0.25, 0.062], ["S", "2e", 0.8951, 0.25, 0.6717], ["S", "4f", 0.5041, 0.0006, 0.2132]], "relaxed_in": "r²SCAN+rVV10", "before_relaxation": {"source": "a calculated one from the Alexandria database", "space_group": "P2_1/m", "cell": {"a": 6.983, "b": 6.764, "c": 9.63, "beta": 107.05}, "sites": [["Cs", "2e", 0.2225, 0.25, 0.4357], ["Ac", "2e", 0.2631, 0.25, 0.9514], ["V", "2e", 0.7122, 0.25, 0.8254], ["S", "2e", 0.8913, 0.25, 0.057], ["S", "2e", 0.9075, 0.25, 0.6827], ["S", "4f", 0.498, 0.0025, 0.2071]]}}, "values": {"formation_energy_eV_per_atom": -1.731, "energy_above_hull_meV_per_atom": 48, "cohesive_energy_eV_per_atom": 4.85, "band_gap_eV": 0.31, "gap_is_direct": false, "least_direct_gap_eV": 0.34, "density_g_per_cm3": 4.29, "volume_Å3_per_atom": 29.78, "magnetic_order": "antiferromagnetic", "kind_of_order_is_decided_in_this_method": true, "net_moment_μB_per_formula_unit": 0.0, "formation_energy_with_spin_orbit_eV_per_atom": -1.729, "band_gap_with_spin_orbit_eV": 0.31, "dimensions_of_bonding": 3, "is_polar": false, "nearest_neighbours_Å": {"V–S": 2.18, "Ac–S": 3.01, "Cs–S": 3.57}, "neighbours": {"Cs": "8 S (3 at 3.57, 3 at 3.65 and 2 at 3.67 Å)", "Ac": "8 S (6 at 3.01 to 3.07 and 2 at 3.55 Å) and 2 V at 3.61 and 3.63 Å [1 more S at 4.07 Å]", "V": "4 S (1 at 2.18, 1 at 2.20 and 2 at 2.21 Å) and 2 Ac at 3.61 and 3.63 Å [VS₄ tetrahedron, angles 100 to 115°]", "S1": "1 V at 2.20 Å, 3 Ac (1 at 3.07 and 2 at 3.55 Å) and 1 Cs at 3.57 Å", "S2": "1 V at 2.18 Å, 1 Ac at 3.04 Å and 3 Cs (2 at 3.57 and 1 at 3.65 Å)", "S3": "1 V at 2.21 Å, 2 Ac at 3.01 and 3.06 Å and 2 Cs at 3.65 and 3.67 Å"}, "lowest_mixture_of_other_formulas": [{"formula": "Cs3VS4", "space_group": "Pnma", "share_of_atoms": 0.381, "formation_energy_eV_per_atom": -1.453, "structure_is_from": "the Materials Project"}, {"formula": "AcS2", "space_group": "Pnma", "share_of_atoms": 0.238, "formation_energy_eV_per_atom": -2.207, "structure_is_by_analogy": true}, {"formula": "V3S4", "space_group": "C2/m", "share_of_atoms": 0.222, "formation_energy_eV_per_atom": -1.323, "structure_is_from": "the Materials Project"}, {"formula": "Ac2S3", "space_group": "Pnma", "share_of_atoms": 0.159, "formation_energy_eV_per_atom": -2.557, "structure_is_by_analogy": true}], "energy_above_that_mixture_meV_per_atom": 48}, "notes_on_the_results": {"notes": ["Through its 8 S, Ac shares edges with 4 Ac and 4 V, and corners with 2 Ac. Through its 4 S, V shares edges with 4 Ac. That count leaves out Cs.", "Spin–orbit coupling changes the gap by at most a third, and on average narrows the direct gaps by under a third of the least one, so the bands are taken not to be inverted by it. Its band edges weren't searched for again with spin–orbit coupling, so its gap with that may be too wide."]}, "run_times": {"relaxation_and_ground_state": ["The learned potential PET-OMat, first guess at the structure, which DFT may not use (14 atoms): 10 s on 4 vCPUs (Intel Xeon).", "r²SCAN+rVV10 single point, 2 runs (14 atoms): 42 s (54 k-points, light settings) and 2.8 min (24 k-points, spin-polarised) on 4 vCPUs (Intel Xeon).", "r²SCAN+rVV10 single point, 17 runs (spin-polarised): from 12 s (14 atoms, 60 k-points, light settings) to 5.4 min (28 atoms, 48 k-points) on 16 vCPUs, summing to 14 min.", "r²SCAN+rVV10 relaxation (14 atoms, 90 k-points, spin-polarised, 9 steps): 5.6 min on 16 vCPUs (Intel Xeon).", "r²SCAN+rVV10 single point with band energies, 3 runs (28 atoms, spin-polarised): from 80 s (20 k-points, bands at 15 k-points) to 15 min (48 k-points, bands at 108 k-points) on 16 vCPUs, summing to 22 min.", "r²SCAN+rVV10+SOC single point with band energies (28 atoms, 20 k-points, bands at 15 k-points): 18 min on 16 vCPUs (AMD EPYC).", "Together these used 16 vCPU-hours."]}}